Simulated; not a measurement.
{"formula": "Pd8Zn2Se", "space_group": "P4/mmm", "property": "plasma frequency and Fermi velocity", "method": {"name": "r²SCAN", "program": "The DFT code and BoltzTraP2 26.3.1", "known_error": "In our tests on 28 metals, its plasma frequencies missed the measured ones by 13% in the median and were mostly too high, most of all in the magnets Fe and FeSn, at 1.7 and 2.6 times the measured."}, "notes": ["BoltzTraP2 interpolated the bands from 1989 irreducible k-points. The sums over the Fermi surface are at 300 K, without spin–orbit coupling. The plasma frequency is Drude's, unscreened. All electrons are taken to have one mean free path λ, which isn't calculated. Correlations that make electrons heavier are left out."], "values": {"plasma_frequency_eV": 4.07, "rms_fermi_velocity_1e5_m_per_s": 3.95, "resistivity_times_mean_free_path_1e-16_ohm_m2": 14.1, "lowest_plasma_frequency_eV": 4.02, "highest_plasma_frequency_eV": 4.1, "resistivity_times_mean_free_path_along_best_axis_1e-16_ohm_m2": 13.4, "resistivity_times_mean_free_path_along_worst_axis_1e-16_ohm_m2": 14.4}, "structure": {"cell": {"a": 3.905, "c": 11.001}, "sites": [["Pd", "2e", 0, 0.5, 0.5], ["Pd", "2g", 0, 0, 0.3231], ["Pd", "4i", 0, 0.5, 0.1487], ["Zn", "2h", 0.5, 0.5, 0.3265], ["Se", "1a", 0, 0, 0]], "relaxed_in": "r²SCAN", "starting_structure": "a calculated one from the Open Quantum Materials Database"}, "ground_state": {"method": "r²SCAN", "program": "dft", "energy_above_hull_meV_per_atom": 24, "magnetic_order": "none"}, "notes_on_the_results": {"notes": ["The plasma frequency is 4.10 eV in the ab plane and 4.02 along c, with a root mean square of 4.07. On their own k-mesh, these sums have 0.62 states per eV and atom at the Fermi level.", "The resistivity times λ is 14.4 × 10⁻¹⁶ Ω m² in the ab plane and 13.4 along c, with a harmonic mean of 14.1."]}, "run_times": {"this_property": ["r²SCAN single point with band energies (11 atoms, 256 k-points, bands at 56 k-points): 24 s on 4 vCPUs (AMD EPYC).", "r²SCAN single point with band energies, 9 runs (11 atoms, 256 k-points): from 12 s (bands at 126 k-points) to 28 s (bands at 994 k-points) on 16 vCPUs (AMD EPYC), summing to 3.0 min.", "BoltzTraP2, band interpolation and Boltzmann transport, 5 runs (11 atoms, 8 bands): from 4 s (126 irreducible k-points) to 32 s (1,989 irreducible k-points) on 4 vCPUs (AMD EPYC), summing to 60 s.", "Together these used 54 vCPU-minutes."]}}